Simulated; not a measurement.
{"formula": "BaCaMgGa", "space_group": "F-43m", "property": "optical response and colour of a metal", "method": {"name": "r²SCAN", "program": "dft", "known_error": "In our tests on 21 metals, its reflectance near 633 nm missed the measured one by 4 percentage points in the median, but by 19 to 28 in copper, TiN and AuAl₂, and in an earlier test by 38 in VN."}, "notes": ["The spectrum is that of independent particles, without local fields or spin–orbit coupling. The free electrons' damping isn't calculated, but taken as 0.1 eV. The transitions between bands are smeared by 0.1 eV, and their lifetimes, which would smooth peaks and dips, are left out.", "A reflectance is a flat surface's at normal incidence, and the colour is that of its mirror reflection in daylight. They and ε are means over polarisations. The film is free-standing and has that mean ε, and the sunlight is AM1.5G. The sphere is far smaller than the wavelength, and a value for a range is a mean over photon energy.", "The lowest plasmon is taken as the first energy at which ε₁ rises through zero with an ε₂ under 2, or under 5 if that zero is sharp. The strongest peak of energy loss can lie far higher. Over 8 eV ε₁ often grazes zero, so the plasmon can be many eV wide, and another zero could have counted. Its energy hasn't been tested against measurement."], "values": {"unscreened_plasma_energy_of_free_electrons_eV": 3.82, "lowest_plasmon_eV": 9.82, "interband_onset_eV": null, "reflectance_percent": {"450 nm": 62, "550 nm": 64, "633 nm": 59, "650 nm": 59}, "permittivity_at_633_nm": {"ε1": -5.9, "ε2": 18}, "interband_ε2": {"0.5 eV": 43, "0.75 eV": 29, "1 eV": 26, "1.25 eV": 23, "1.5 eV": 22, "2 eV": 18, "3 eV": 5.1, "5 eV": 2.6}, "plasmonic_quality_−ε1/ε2_at_633_nm": 0.32, "colour_CIELAB": {"L*": 84, "a*": -5, "b*": 0, "C*": 5}, "sunlight_absorbed_by_an_opaque_piece_percent": 39, "daylight_through_a_10_nm_film_percent": 27, "absorption_of_a_small_sphere_in_water_um2_per_um3": {"400 to 700 nm": 27, "700 to 1350 nm": 6.1}, "mean_interband_ε2_from_800_to_2500_nm": 27}, "structure": {"cell": {"a": 8.009}, "sites": [["Ba", "4a", 0, 0, 0], ["Ca", "4b", 0.5, 0.5, 0.5], ["Mg", "4c", 0.25, 0.25, 0.25], ["Ga", "4d", 0.75, 0.75, 0.75]], "relaxed_in": "r²SCAN", "starting_structure": "a calculated one from the Alexandria database"}, "ground_state": {"method": "r²SCAN", "program": "dft", "energy_above_hull_meV_per_atom": 116, "magnetic_order": "none"}, "notes_on_the_results": {"notes": ["The mean ε₁ first rises through zero at 3.48 eV, but with an ε₂ of 4.9 that is too damped to count as a plasmon. With such a loss a zero counts only if its width is under a fifth of its energy, and this one's width is 1.03 eV. The lowest zero that is sharp, or has little loss, is the plasmon at 9.82 eV.", "Up to 8 eV, the mean ε₂ of the transitions between bands has local peaks of 42 at 0.5 eV, 7.7 at 3.7 eV, 3.6 at 5.5 eV and 1.7 at 7.7 eV. It is already over 1 at 0.3 eV, the lowest energy that is looked at, so no onset is given. A clear window, in which it stays under 1 just above the plasmon, is looked for only where the plasmon lies under 5 eV.", "Between 0.5 and 5 eV, a small sphere of it in water absorbs with its most prominent peak at 4.95 eV, where its cross-section for each volume is 166 μm² per μm³ and ε is −2.4 + 2.7i. The sphere's plasmon needs ε₁ near −3.5 and a small ε₂."]}, "run_times": {"this_property": ["r²SCAN single point with independent-particle optics (4 atoms, 8×8×8 k-mesh, 67 bands, k·p interpolation between the k-points): 28 s on 4 vCPUs (AMD EPYC)."]}}